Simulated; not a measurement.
{"property": "adsorption energy", "adsorbate": "HBr", "adsorbate_name": "hydrogen bromide", "adsorbate_formula": "HBr", "surface": "bare monoclinic HfO₂(001)", "series": ["Adsorption of the hydrides of Ge, As, Se and Br on bare monoclinic HfO₂(001), changing the element", "Adsorption of the hydrogen halides on bare monoclinic HfO₂(001), changing the halogen", "Adsorption of HBr on bare HfO₂, changing its form and face", "Adsorption of HBr on monoclinic HfO₂(001), changing how the surface is ended"], "definition": "The energy of the slab with one adsorbate, less those of the relaxed clean slab and the free adsorbate, so that a negative one means binding. It has no zero-point, thermal or spin–orbit term.", "method": "Plane-wave PAW DFT, with a dipole correction and Gaussian smearing of 0.01 eV, extrapolated to none. r²SCAN+rVV10 relaxed the slabs at a cutoff of 570 eV with the Γ point. rev-vdW-DF2, RPBE-D3, HSE06-D3 and ωB97M-V are self-consistent single points on those structures, at 510 eV (570 for ωB97M-V). D3 is the dftd3 library's, with zero damping for RPBE and Becke–Johnson damping for HSE06. The free adsorbate is in a box, at Γ. The DFT code's cutoffs are the middle of a smooth edge, and its single points have its search for lower electronic states. The slab's runs have no spin, and that with the adsorbate was tested for a magnetic state.", "slab": "The slab was cut from the bulk crystal, with 4 trilayers, of which the lowest is held. Its back is bare and relaxed. Its cell has 64 O and 32 Hf, and one adsorbate on one side, which is 0.95 per nm².", "search": "The learned potential PET-MAD with D3 proposed poses from 80 starts and 24 further moves, and a second search proposed other sites for a product. DFT took a few steps in 19 trials, and went on to relax 11. The search was for the whole molecule, and didn't look for its reactions, whose products may lie much lower. Starts were put in contact, so a barrier may lie between the gas and a structure here.", "known_errors": "Against 25 measured energies of small molecules on bare MgO, TiO₂ and ZnO, r²SCAN+rVV10 passed our check. It missed them by 0.12 eV on average (20% of their mean), always binding too strongly, and changes between like cases by 0.08 eV (23%). The other methods' errors in the energies were 9% in rev-vdW-DF2, 17% in RPBE-D3, 24% in HSE06-D3 and 19% in ωB97M-V. None of those adsorbates split or took the slab's atoms, so this case counts as unchecked. In 76 adsorptions of molecules on silicon and, less often, its oxide and nitride, mostly weak ones, the mean differences from our values corrected to CCSD(T) were 8% (0.05 eV) for r²SCAN+rVV10, 10% for rev-vdW-DF2, 12% for ωB97M-V, 15% for RPBE-D3 and 17% for HSE06-D3. In 70 random cases, two searches that were at least as thorough as this one differed by over 0.05 eV in five (by up to 1.2 eV, or about 50%), and in a sixth only one of them found a minimum with the molecule whole. So a lower structure is missed in a few per cent or more. In 25 cases, 1.3 to 2 times the area moved the energy by 0.02 eV on average (1%), and 0.19 at most. In 27 cases on nine crystalline faces, a slab half as thick again moved it by 0.01 eV on average (1%) and 0.08 at most, but on rutile TiO₂(110) the thickness moved it by up to 0.3 eV (12%).", "notes": ["The energies here count from a higher, metastable form."], "outcome": "No start stayed whole when DFT relaxed it, even one that began with no bond to the surface, so there is no value for the whole adsorbate. The rest is for the lowest product of those starts or of the same at other sites, which needn't be the lowest that there is.", "energy_of_that_product_eV": {"r²SCAN+rVV10": -3.11, "rev-vdW-DF2": -2.67, "RPBE-D3": -2.52, "HSE06-D3": -3.25, "ωB97M-V": -3.13}, "agreement": "The 5 functionals agree on the sign. They span 0.73 eV, or 23% of r²SCAN+rVV10's value.", "in_r²SCAN+rVV10": {"geometry": {"about": "A bond here is a distance within 0.4 Å of the sum of two covalent radii, or 0.3 Å with H.", "binding": "It is split into Br (bonded to the surface's Hf) and H (bonded to the surface's O). Within the adsorbate 1 Br–H bond opened. Within the slab 1 Hf–O bond opened and 1 Hf–O bond formed.", "bonds_to_the_surface": {"adsorbate Br to surface Hf (which had bonds to 5 O)": {"ang": [2.57], "bond_index_ICOBI": [0.8]}, "adsorbate H to surface O (which had bonds to 2 Hf)": {"ang": [0.96], "bond_index_ICOBI": [0.75]}}, "hydrogen_bonds_ang": [{"surface O–H···Br": 2.49}], "height_of_its_lowest_Br_over_the_outermost_O_ang": 1.2, "largest_move_in_the_slab_but_for_H_ang": {"O": 2.0}, "shortest_distance_to_its_periodic_images_ang": 7.74}, "rVV10's_term_within_the_whole_eV": -0.22, "bader_charges_e": {"net_on_the_adsorbate's_atoms": -0.04, "at_its_closest_bonds_before_and_after": {"adsorbate Br": [-0.13, -0.67], "surface Hf (which had bonds to 5 O)": [2.65, 2.57], "adsorbate H": [0.13, 0.62], "surface O (which had bonds to 2 Hf)": [-1.32, -1.32]}}, "dipole_of_the_free_adsorbate_debye": 0.83, "shift_of_the_vacuum_level_on_adsorption_eV": 0.27, "other_relaxed_structures": [{"binding": "It is split into Br (bonded to the surface's Hf) and H (bonded to the surface's O). Within the adsorbate 1 Br–H bond opened.", "energy_from_the_same_zero_eV": -2.38}], "structure": {"about": "In Å, from the slab's nearest atom, with z along the outward normal.", "cell_ang": [[10.179, 0.0, 0.0], [0.0, 10.368, 0.0], [0.0, 0.0, 27.0]], "adsorbate": ["Br -3.03 0.06 1.03", "H -0.58 0.33 0.70"], "nearest_atoms_of_the_slab": ["O 0.00 0.00 0.00", "Hf -3.83 1.54 -0.92", "O 0.36 2.74 -0.10", "Hf -0.42 -1.58 -1.28", "Hf 1.47 1.26 -0.95", "O -4.32 -0.12 -2.08", "O 0.96 -0.29 -2.31", "O -4.81 -2.67 -0.11", "O -4.94 2.81 -0.02", "O 0.46 -2.92 -0.11", "O -2.34 2.59 -1.64", "O -2.20 -2.46 -1.60", "O -1.51 -0.45 -2.91", "Hf -5.85 -1.30 -1.22"]}}, "orbital_levels_from_the_vacuum_eV": {"about": "A thin slab's edges differ from a thick crystal's, and may be those of either face. An empty level within 1.2 eV of the vacuum is left out.", "r²SCAN+rVV10": {"clean_slab_over_the_whole_zone": {"highest_filled": -7.39, "lowest_empty": -3.16}, "free_adsorbate": {"highest_filled": -7.74}, "with_the_adsorbate_on_the_mesh": {"highest_filled": -7.6, "lowest_empty": -3.42, "shares_of_those_on_the_adsorbate": [0.01, 0.0]}}, "HSE06": {"clean_slab_over_the_whole_zone": {"highest_filled": -8.09, "lowest_empty": -2.76}, "free_adsorbate": {"highest_filled": -8.37}, "with_the_adsorbate_on_the_mesh": {"highest_filled": -8.32, "lowest_empty": -3.05, "shares_of_those_on_the_adsorbate": [0.02, 0.0]}}}, "runs_below": "They are those on the slab with its adsorbate, and any that ran out of memory. The references' had like inputs, and are left out with their warnings. The first steps were stopped after six on purpose, which the DFT code can call a failure.", "run_times": ["search for poses with the learned potential PET-MAD-S 1.6.0 and D3 (98 atoms): 435 s on 16 vCPUs (Intel Xeon).", "r²SCAN+rVV10 first steps from several poses in the DFT code, 6 runs (98 atoms): 90 to 556 s each on 8 vCPUs (AMD EPYC, Intel Xeon).", "r²SCAN+rVV10 relaxation, 11 runs (98 atoms): 79 to 333 s each on 8 vCPUs (AMD EPYC, Intel Xeon).", "relaxations with a learned potential, and not DFT (98 atoms): 25 s on one shared H100.", "r²SCAN+rVV10 single point, 2 runs (98 atoms): 170 to 223 s each on 8 vCPUs (AMD EPYC).", "rev-vdW-DF2 and RPBE single points (98 atoms): 38 s on 8 vCPUs (AMD EPYC).", "HSE06 single point (98 atoms): 718 s on 8 vCPUs (Intel Xeon).", "ωB97M-V single point (98 atoms): 2,191 s on 8 vCPUs (AMD EPYC)."]}